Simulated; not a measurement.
{"formula": "B6As", "space_group": "R-3m", "property": "phonon spectrum", "method": {"name": "harmonic phonons by finite displacements in r²SCAN", "program": "The DFT code for the forces and phonopy 4.13 for the interpolation, with our own scripts for the force constants and sums", "known_error": "In our tests of r²SCAN on insulators without moments, the highest optical frequency at Γ, without any longitudinal shift, was typically 1.3% from the measured one (91 crystals) and the entropy at 298 K 1.2% (62), with nine in ten within about 6 and 4%, but one soft polar mode was 30% too low."}, "notes": ["The force constants are from frozen waves at 4 distinct wavevectors, on a superlattice that is at least 10 Å across.", "The LO–TO splitting is from Born charges and ε∞ found by perturbation theory with r²SCAN.", "The sums over the modes are given whether or not the crystal survives to each temperature, and leave out anharmonicity and thermal expansion.", "An instability between the calculated wavevectors could be missed, as could a weak one to a uniform strain.", "The Debye temperature is that of a Debye spectrum with the same mean frequency, and can lie far from the usual one, which rests on the sound waves.", "The dispersion's lines are in the reciprocal axes of the conventional cell, and run from Γ up to the wave that doubles the primitive cell. A point with * is interpolated, which is least sure for the lowest branches, and can make a real mode imaginary. At ζ = 0 the longitudinal modes have their shift for that direction.", "Wavevectors q are in the reciprocal axes of the conventional cell.", "The remaining notes are on the crystal's structure and ground state.", "The gap in r²SCAN is typically 20 to 30% too narrow, by our tests."], "structure": {"cell": {"a": 6.132, "c": 11.896}, "sites": [["B", "18h", 0.1033, 0.8967, 0.3816], ["B", "18h", 0.1503, 0.8497, 0.5279], ["As", "6c", 0, 0, 0.1004]], "relaxed_in": "r²SCAN", "starting_structure": "a calculated one from the Materials Project"}, "values": {"has_imaginary_modes": false, "highest_frequency_cm-1": 1034, "optical_frequencies_at_gamma_cm-1": [239, 242, 242, 307, 381, 381, 422, 475, 475, 515, 515, 557, 586, 591, 591, 634, 687, 687, 737, 737, 750, 756, 756, 799, 799, 802, 803, 803, 843, 892, 909, 973, 974, 974, 981, 981, 994, 1022, 1022], "frequencies_at_zone_boundary_cm-1": {"q = (1/2, 0, 1/2)": [144, 189, 217, 255, 256, 280, 304, 374, 383, 394, 418, 505, 516, 518, 563, 583, 604, 622, 628, 664, 673, 679, 741, 741, 745, 761, 772, 794, 799, 820, 822, 874, 909, 910, 954, 971, 983, 986, 987, 999, 1012, 1012], "q = (0, 1/2, 1)": [154, 193, 234, 237, 274, 285, 326, 357, 400, 410, 434, 441, 544, 560, 565, 596, 603, 611, 626, 654, 665, 680, 685, 723, 743, 758, 773, 806, 807, 829, 830, 892, 897, 911, 960, 962, 980, 981, 993, 1007, 1014, 1017], "q = (0, 0, 3/2)": [166, 195, 195, 223, 223, 252, 252, 296, 299, 486, 533, 533, 553, 553, 594, 594, 600, 639, 644, 644, 649, 649, 675, 698, 730, 730, 736, 788, 825, 825, 877, 877, 891, 906, 978, 978, 979, 981, 981, 1006, 1034, 1034]}, "dispersion_cm-1": {"(ζ, 0, 0)": {"ζ = 0": [0, 0, 0, 239, 242, 242, 307, 381, 383, 422, 475, 475, 515, 515, 557, 586, 591, 592, 634, 687, 687, 737, 737, 750, 756, 757, 799, 799, 802, 803, 803, 843, 892, 909, 973, 974, 974, 981, 984, 994, 1022, 1022], "ζ = 3/4*": [149, 185, 208, 225, 246, 293, 318, 319, 355, 391, 484, 485, 538, 542, 583, 601, 606, 633, 638, 657, 658, 676, 682, 725, 734, 743, 766, 797, 812, 822, 847, 882, 900, 905, 959, 975, 980, 984, 993, 1001, 1021, 1024], "ζ = 3/2": [154, 193, 234, 237, 274, 285, 326, 357, 400, 410, 434, 441, 544, 560, 565, 596, 603, 611, 626, 654, 665, 680, 685, 723, 743, 758, 773, 806, 807, 829, 830, 892, 897, 911, 960, 962, 980, 981, 993, 1007, 1014, 1017]}, "(ζ, ζ, 0)": {"ζ = 0": [0, 0, 0, 239, 242, 242, 307, 381, 383, 422, 475, 475, 515, 515, 557, 586, 591, 592, 634, 687, 687, 737, 737, 750, 756, 757, 799, 799, 802, 803, 803, 843, 892, 909, 973, 974, 974, 981, 984, 994, 1022, 1022], "ζ = 1/3*": [146, 217, 229, 244, 266, 295, 306, 365, 387, 398, 416, 468, 532, 538, 589, 592, 596, 619, 628, 663, 674, 682, 686, 737, 741, 753, 777, 798, 809, 825, 829, 877, 909, 913, 958, 964, 978, 980, 992, 1005, 1011, 1014], "ζ = 1/2": [154, 193, 234, 237, 274, 285, 326, 357, 400, 410, 434, 441, 544, 560, 565, 596, 603, 611, 626, 654, 665, 680, 685, 723, 743, 758, 773, 806, 807, 829, 830, 892, 897, 911, 960, 962, 980, 981, 993, 1007, 1014, 1017]}, "(0, 0, ζ)": {"ζ = 0": [0, 0, 0, 242, 242, 248, 307, 381, 381, 422, 475, 475, 515, 515, 557, 587, 591, 591, 634, 687, 687, 737, 737, 750, 756, 756, 799, 799, 802, 803, 803, 844, 892, 912, 973, 974, 974, 981, 981, 994, 1022, 1022], "ζ = 3/4*": [133, 133, 150, 234, 234, 288, 335, 335, 355, 361, 490, 490, 514, 514, 595, 615, 621, 621, 641, 652, 652, 692, 692, 736, 741, 741, 777, 806, 806, 809, 859, 859, 892, 907, 967, 967, 983, 993, 993, 996, 1024, 1024], "ζ = 3/2": [166, 195, 195, 223, 223, 252, 252, 296, 299, 486, 533, 533, 553, 553, 594, 594, 600, 639, 644, 644, 649, 649, 675, 698, 730, 730, 736, 788, 825, 825, 877, 877, 891, 906, 978, 978, 979, 981, 981, 1006, 1034, 1034]}}, "density_of_states": {"bin_width_cm-1": 100, "percent_of_modes": [0, 4, 10, 8, 6, 10, 15, 13, 11, 17, 7]}, "mean_frequency_cm-1": 651, "mean_frequency_by_element_cm-1": {"B": 716, "As": 260}, "debye_temperature_of_the_mean_frequency_K": 1249, "widest_gap_cm-1": 41, "branch_groups": [{"branches": 34, "range_cm-1": [0, 913], "kinetic_energy_percent": {"B": 83, "As": 17}}, {"branches": 8, "range_cm-1": [954, 1034], "kinetic_energy_percent": {"B": 99}}], "zero_point_energy_meV_per_atom": 121.1, "vibrational_free_energy_meV_per_atom": {"50 K": 121, "100 K": 121, "200 K": 118, "298 K": 112, "600 K": 69, "1000 K": -35}, "vibrational_entropy_J_per_K_mol_atoms": {"50 K": 0.1, "100 K": 0.9, "200 K": 4.0, "298 K": 7.8, "600 K": 19.3, "1000 K": 30.4}, "isochoric_heat_capacity_J_per_K_mol_atoms": {"50 K": 0.4, "100 K": 2.3, "200 K": 7.3, "298 K": 12.2, "600 K": 20.1, "1000 K": 23.0}, "isochoric_specific_heat_at_298_K_J_per_g_K": 0.61, "mean_on_site_force_constant_N_per_m": {"B": 357, "As": 372}, "rms_displacement_along_one_axis_at_298_K_Å": {"B": 0.058, "As": 0.049}, "rms_displacement_along_one_axis_at_0_K_Å": {"B": 0.05, "As": 0.032}, "rms_displacement_by_axis_at_298_K_Å": {"B": {"c": 0.058, "perpendicular to c": 0.058}, "As": {"c": 0.055, "perpendicular to c": 0.046}}}, "measured": ["Measured: Debye temperature 940 K (boron carbide type, rhombohedral, from elastic constants, from sound velocities)."], "ground_state": {"method": "r²SCAN", "program": "dft", "energy_above_hull_meV_per_atom": 0, "magnetic_order": "none"}, "notes_on_the_results": {"notes": ["The optical frequencies at Γ are without the shift of the longitudinal modes, which takes none above the highest.", "The zone's boundary is listed only where a wave doubles the cell. The softest mode there has 95% of its kinetic energy on As, and moves the atoms mostly along c. As moves furthest."]}, "run_times": {"this_property": ["r²SCAN single point (14 atoms, 6×6×6 k-mesh): 7 s on 4 vCPUs (AMD EPYC).", "r²SCAN single point, 39 runs: from 7 s (14 atoms, 6×6×6 k-mesh) to 21 s (28 atoms, 108 k-points) on 16 vCPUs (AMD EPYC), summing to 8.6 min.", "r²SCAN DFPT permittivity and Born charges with their ground state (14 atoms, 5×5×5 k-mesh, further k-points of its own for the field's response): 33 s on 4 vCPUs (Intel Xeon).", "phonopy, phonon spectrum and thermal properties from given force constants (14 atoms): 4 s on 4 vCPUs (AMD EPYC).", "phonopy, phonon density of states from given force constants (14 atoms): 3 s on 4 vCPUs (AMD EPYC).", "phonopy, phonon dispersion from given force constants (14 atoms): 2 s on 4 vCPUs (AMD EPYC).", "Together these used 2.3 vCPU-hours."]}}